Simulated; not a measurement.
{"formula": "Ba3MgRuIrO9", "space_group": "P-3m1", "property": "orbital make-up of the electronic states", "method": {"name": "r²SCAN, with Löwdin's projections of the states", "program": "our DFT code", "known_error": "In our tests on 61 crystals, our DFT code and VASP agreed within 0.05 eV on a centre and 1 point on a share nine times in ten, but another choice of orbitals often changes a share by 10 to 60% of itself, and typically moves a centre by 0.1 eV, or by 0.3 for an early metal's d and 0.7 for a metal's p."}, "notes": ["Our DFT code projects the states on free atoms' orbitals, made orthogonal by Löwdin's method, and our own script averages over energy, so counts and shares are approximate.", "A shell's centre is the mean energy of the middle 80% of its filled states, over all its element's atoms, and its marks are the means around their 10% and 90% points. Its count includes its share of the bonds, so a formally empty shell has one too.", "What a shell has below the lowest energy that is counted, as in the 2s bands of N, O and F, is left out, so its count can be short.", "Energies are from the valence-band top, and states are counted down to −12 eV, or −17 for Ba 5p. A shell may have gaps between its marks, so its centre is a mean and needn't be a level. Weight in a distant band can pull a mark far out, and the centre too.", "The shares of the highest filled and the lowest empty state are means over any states that are degenerate with them. Those within 0.3 eV can differ, since a flatter band nearby can outweigh that state.", "The rest of the states lies in shells that aren't named, such as most elements' outer s, or in no orbital, as between the atoms. Most metals' empty p shells aren't projected on, so their neighbours' counts and shares take in part of that weight.", "The empty d shell of Ba is projected on for the shares, and not for the counts.", "The d shell of Ba is wide enough to take in part of the neighbours' states, so its weight in the filled states can be too high.", "These states are calculated without spin–orbit coupling, which would split Ba 5p and Ir 5d, and could mix or swap the make-up of the band edges.", "The remaining notes are on the crystal's structure and ground state.", "With spin–orbit coupling a gap in r²SCAN is usually too narrow, so it needn't be nearer the real one than the gap without.", "The magnetic orders were compared without spin–orbit coupling, which is strong on Ru and Ir, and can change which is lowest.", "r²SCAN can choose the wrong magnetic order, or give one to a crystal that really has none."], "caution": "The crystal's structure or ground state is in some doubt; see the notes after the results.", "values": {"filled_shells": {"Ba 5p": {"electrons_per_atom": 5.9, "centre_eV": -11.98, "lower_mark_eV": -12.3, "upper_mark_eV": -10.8}, "Ru 4d": {"electrons_per_atom": 5.6, "centre_eV": -4.92, "lower_mark_eV": -6.9, "upper_mark_eV": -1.1}, "Ir 5d": {"electrons_per_atom": 6.4, "centre_eV": -4.66, "lower_mark_eV": -7.0, "upper_mark_eV": -0.5}, "O 2p": {"electrons_per_atom": 5.0, "centre_eV": -3.67, "lower_mark_eV": -6.5, "upper_mark_eV": -1.6}}, "shares_within_0.3_eV_of_the_valence_band_top_percent": {"Ir 5d": 49, "O 2p": 40, "Ba 5d": 4, "Ru 4d": 4, "the rest": 3}, "shares_within_0.3_eV_of_the_conduction_band_bottom_percent": {"Ir 5d": 45, "O 2p": 44, "Ru 4d": 5, "Ba 5d": 3, "the rest": 2}, "shares_of_the_highest_filled_state_percent": {"O 2p": 46, "Ir 5d": 44, "Ru 4d": 4, "Ba 5d": 4, "the rest": 3}, "shares_of_the_lowest_empty_state_percent": {"Ir 5d": 52, "O 2p": 38, "Ba 5d": 5, "Ru 4d": 2, "the rest": 3}}, "structure": {"cell": {"a": 5.773, "c": 14.212}, "sites": [["Ba", "2c", 0, 0, 0.2488], ["Ba", "2d", "1/3", "2/3", 0.0883], ["Ba", "2d", "1/3", "2/3", 0.41], ["Mg", "1a", 0, 0, 0], ["Mg", "1b", 0, 0, 0.5], ["Ru", "2d", "1/3", "2/3", 0.6531], ["Ir", "2d", "1/3", "2/3", 0.8448], ["O", "6i", 0.1717, 0.8283, 0.583], ["O", "6i", 0.1709, 0.8291, 0.9181], ["O", "6i", 0.484, 0.516, 0.7498]], "relaxed_in": "r²SCAN", "starting_structure": "a calculated one from the Materials Project"}, "ground_state": {"method": "r²SCAN", "program": "our DFT code", "energy_above_hull_meV_per_atom": 3, "magnetic_order": "antiferromagnetic"}, "notes_on_the_results": {"notes": ["The highest energy at which Ba 5p holds most of the states is −11.64 eV, and the next band begins 4.25 eV above that.", "The remaining notes are on the crystal's structure and ground state.", "In its magnetic order, a distortion strains the crystal by up to 0.4% and shifts atoms by up to 0.02 Å, which is averaged out in the structure that is given.", "Without a U, the gap in r²SCAN of a compound with moments on an open d shell can be several times too narrow."]}, "run_times": {"this_property": ["Our DFT code, r²SCAN single point with density of states, 2 runs (60 atoms, 75 k-points, 600-point k-mesh for the density of states, spin-polarised): 17 to 21 min each on 16 vCPUs (AMD EPYC).", "Of these, the runs added for the analysis of the shells (methods run: r²SCAN) used 4.5 vCPU-hours.", "Of these, the runs added for the analysis of the band edges (methods run: r²SCAN) used 5.6 vCPU-hours.", "A calculation may also rest on runs that weren't added for it."]}}